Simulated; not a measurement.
{"formula": "TiRh5Al4", "space_group": "P4/mmm", "property": "orbital make-up of the electronic states", "method": {"name": "r²SCAN, with Löwdin's projections of the states", "program": "our DFT code", "known_error": "In our tests on 61 crystals, our DFT code and VASP agreed within 0.05 eV on a centre and 1 point on a share nine times in ten, but another choice of orbitals often changes a share by 10 to 60% of itself, and typically moves a centre by 0.1 eV, or by 0.3 for an early metal's d and 0.7 for a metal's p."}, "notes": ["Our DFT code projects the states on free atoms' orbitals, made orthogonal by Löwdin's method, and our own script averages over energy, so counts and shares are approximate.", "A shell's centre is the mean energy of the middle 80% of its filled states, over all its element's atoms, and its marks are the means around their 10% and 90% points. Its count includes its share of the bonds, so a formally empty shell has one too.", "Energies are from the Fermi level, and states are counted down to −12 eV, or −17 for Ti 3d and Al 3p. A shell may have gaps between its marks, so its centre is a mean and needn't be a level. Weight in a distant band can pull a mark far out, and the centre too.", "Densities of states are of both spins, and are converged to about 5%, except beside narrow peaks and in dips. Those at the Fermi level are averaged over about 0.1 eV, so beside a steep edge they take in its tail.", "The rest of the states lies in shells that aren't named, such as most elements' outer s, or in no orbital, as between the atoms. Most metals' empty p shells aren't projected on, so their neighbours' counts and shares take in part of that weight."], "values": {"filled_shells": {"Ti 3d": {"electrons_per_atom": 2.7, "centre_eV": -2.43, "lower_mark_eV": -4.6, "upper_mark_eV": -0.3}, "Rh 4d": {"electrons_per_atom": 8.5, "centre_eV": -3.34, "lower_mark_eV": -5.5, "upper_mark_eV": -1.7}, "Al 3p": {"electrons_per_atom": 2.1, "centre_eV": -4.58, "lower_mark_eV": -7.9, "upper_mark_eV": -1.5}}, "states_at_the_fermi_level_per_eV_per_atom": 0.35, "mean_states_per_eV_per_atom_in_ranges_from_the_fermi_level": {"−1.5 to 0 eV": 0.32, "−0.3 to 0 eV": 0.38, "0 to 0.3 eV": 0.4, "0 to 1.5 eV": 0.56}, "shares_at_the_fermi_level_percent": {"Rh 4d": 44, "Ti 3d": 34, "Al 3p": 12, "the rest": 9}, "states_at_the_fermi_level_per_eV_per_atom_of_its_element": {"Ti 3d": 1.19, "Rh 4d": 0.31, "Al 3p": 0.11}}, "structure": {"cell": {"a": 2.938, "c": 15.675}, "sites": [["Ti", "1a", 0, 0, 0], ["Rh", "1d", 0.5, 0.5, 0.5], ["Rh", "2h", 0.5, 0.5, 0.1115], ["Rh", "2h", 0.5, 0.5, 0.3079], ["Al", "2g", 0, 0, 0.2081], ["Al", "2g", 0, 0, 0.403]], "relaxed_in": "r²SCAN", "starting_structure": "a calculated one from the Alexandria database"}, "ground_state": {"method": "r²SCAN", "program": "our DFT code", "energy_above_hull_meV_per_atom": 33, "magnetic_order": "none"}, "notes_on_the_results": {"notes": ["Within 1.5 eV of the Fermi level the density of states, per eV and atom and averaged over about 0.1 eV, is highest (0.77) at +0.75 eV. Within 1.5 eV of the Fermi level it is lowest (0.23) at −0.90 eV."]}, "run_times": {"this_property": ["Our DFT code, r²SCAN single point with density of states (10 atoms, 432 k-points, 2,420-point k-mesh for the density of states): 13 s on 16 vCPUs (AMD EPYC)."]}}